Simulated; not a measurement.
{"material": "PdS₂ on MoTe₂", "family": "stacked monolayers of transition-metal dichalcogenides", "design": {"first": "MoTe2", "second": "PdS2"}, "what": "The band offsets of one monolayer on another. The barrier for an electron is the second sheet's conduction edge less the first's, and for a hole the first's valence edge less the second's. Where a sheet's two faces are of different elements, the one named last faces the other sheet. A polar sheet's free structure may be given either way up. No sheet's stability was tested. Structures are Cartesian, in Å.", "method": "Each free sheet is relaxed in r²SCAN+rVV10 within its structure type, after a rough relaxation in PBEsol. Its band edges against the vacuum are HSE06's, with r²SCAN's shift by spin–orbit coupling. A slightly strained common cell, relaxed in r²SCAN+rVV10, adds the dipole that joining makes. It stands for a twisted or incommensurate stack, on which the spacing and binding depend. The sheets' mixing of states and screening of each other are left out, as are excitons, and an alloy is one ordered cell. All is in VASP, without spin polarisation.", "check_against_measurements": {"summary": "Five measured barriers for electrons, all between dichalcogenides of Mo, W or Pt, were missed by 0.07 eV on average, and the difference between two that share a sheet by 0.13 eV, against 0.29 for predicting no change. Three are differences of excitons' energies that neglect their binding, so are probably too small (Baranowski 2017, Catanzaro 2023, Zhao 2024), one is converted from a valence offset (Li 2021, with Goryca 2019's gaps), and the only one from tunnelling spectra was missed by 0.26 eV (Zhang 2025). No polar sheet, no sheet of Zr, Hf or Pd, and no gap or binding energy was checked.", "properties": {"barrier for electrons": {"bar": "missed, with only five measured junctions and four independent changes, where it asks for six of each (their error in a change was 0.13 eV, against 0.29 for predicting none)", "least_change_taken_as_resolved": "0.3 eV"}}, "failed": {"barrier for holes": "an error in a change of 1.12 eV, against a bar of 0.35 and 1.07 for predicting no change, mostly through three doubtful measurements among nine"}}, "caution": "Some of these results are doubtful; see the notes after them.", "first": {"name": "MoTe2", "formula": "MoTe2", "structure_type": "trigonal prisms, like MoS₂", "edges_against_the_facing_vacuum_eV": {"r2SCAN": {"valence": -5.036, "conduction": -3.867}, "HSE06": {"valence": -5.216, "conduction": -3.713}, "HSE06_with_spin_orbit_shift": {"valence": -5.084, "conduction": -3.716}}, "edges_in_this_cell's_zone": ["K", "K"], "gap_eV": 1.367, "least_direct_gap_eV": 1.367, "vacuum_rise_from_far_to_facing_side_eV": 0.0, "before_relaxing": {"symbols": ["Te", "Mo", "Te"], "cell": [[3.5894, 0.0, 0.0], [-1.7947, 3.108512, 0.0], [0.0, 0.0, 17.58497]], "positions": [[0.0, 2.072341, 7.0], [0.0, 0.0, 8.792485], [0.0, 2.072341, 10.58497]]}, "relaxed": {"symbols": ["Te", "Mo", "Te"], "cell": [[3.542262, 0.0, 0.0], [-1.771131, 3.067689, 0.0], [0.0, 0.0, 17.591053]], "positions": [[-0.0, 2.045126, 7.0], [-0.0, 0.0, 8.795526], [-0.0, 2.045126, 10.591053]]}}, "second": {"name": "PdS2", "formula": "PdS2", "structure_type": "pentagons, like PdSe₂", "edges_against_the_facing_vacuum_eV": {"r2SCAN": {"valence": -5.717, "conduction": -4.298}, "HSE06": {"valence": -6.219, "conduction": -3.982}, "HSE06_with_spin_orbit_shift": {"valence": -6.212, "conduction": -3.998}}, "edges_in_this_cell's_zone": ["0.41 Å⁻¹ from Γ", "0.81 Å⁻¹ from Γ"], "gap_eV": 2.214, "least_direct_gap_eV": 2.674, "vacuum_rise_from_far_to_facing_side_eV": -0.0, "before_relaxing": {"symbols": ["Pd", "Pd", "S", "S", "S", "S"], "cell": [[5.4168, 0.0, 0.0], [0.0, 5.5388, 0.0], [0.0, 0.0, 15.3176]], "positions": [[0.0, 0.0, 7.6588], [2.7084, 2.7694, 7.6588], [2.112552, -0.636962, 7.0], [-2.112552, 0.636962, 8.3176], [0.595848, 2.132438, 7.0], [-0.595848, -2.132438, 8.3176]]}, "relaxed": {"symbols": ["Pd", "Pd", "S", "S", "S", "S"], "cell": [[5.40475, 0.0, 0.0], [0.0, 5.522563, 0.0], [0.0, 0.0, 15.2937]], "positions": [[0.0, 0.0, 7.64685], [2.702375, 2.761282, 7.64685], [2.150235, 4.914822, 7.0], [3.254515, 0.607741, 8.2937], [0.55214, 2.15354, 7.0], [4.85261, 3.369023, 8.2937]]}}, "alignment": "type II, with electrons in PdS₂ and holes in MoTe₂, 1.13 eV apart", "barriers_from_first_into_second_eV": {"electron": -0.235, "hole": 1.082}, "stack": {"principal_strains": [[0.0036, -0.0041], [0.0042, -0.0035]], "spacing_A": 3.469, "rigid_binding_meV_per_A2": 16.69, "rise_of_second_sheet_by_the_dipole_eV": 0.046, "before_relaxing": {"symbols": ["Te", "Mo", "Te", "Te", "Mo", "Te", "Te", "Mo", "Te", "Te", "Mo", "Te", "Te", "Mo", "Te", "Te", "Mo", "Te", "Te", "Mo", "Te", "Te", "Mo", "Te", "Te", "Mo", "Te", "Te", "Mo", "Te", "Te", "Mo", "Te", "Te", "Mo", "Te", "Te", "Mo", "Te", "Te", "Mo", "Te", "Te", "Mo", "Te", "Te", "Mo", "Te", "Te", "Mo", "Te", "Te", "Mo", "Te", "Te", "Mo", "Te", "Te", "Mo", "Te", "Te", "Mo", "Te", "Te", "Mo", "Te", "Pd", "Pd", "S", "S", "S", "S", "Pd", "Pd", "S", "S", "S", "S", "Pd", "Pd", "S", "S", "S", "S", "Pd", "Pd", "S", "S", "S", "S", "Pd", "Pd", "S", "S", "S", "S", "Pd", "Pd", "S", "S", "S", "S", "Pd", "Pd", "S", "S", "S", "S", "Pd", "Pd", "S", "S", "S", "S"], "cell": [[12.28368, 0.0, 0.0], [2.930869, 19.451131, 0.0], [0.0, 0.0, 22.376753]], "positions": [[11.145453, 15.914562, 7.0], [12.156361, 17.682846, 8.795526], [11.145453, 15.914562, 10.591053], [11.170916, 12.377992, 7.0], [12.181824, 14.146277, 8.795526], [11.170916, 12.377992, 10.591053], [11.19638, 8.841423, 7.0], [12.207288, 10.609708, 8.795526], [11.19638, 8.841423, 10.591053], [11.221844, 5.304854, 7.0], [12.232752, 7.073138, 8.795526], [11.221844, 5.304854, 10.591053], [11.247308, 1.768285, 7.0], [12.258216, 3.536569, 8.795526], [11.247308, 1.768285, 10.591053], [8.087265, 14.146277, 7.0], [9.098173, 15.914562, 8.795526], [8.087265, 14.146277, 10.591053], [8.112728, 10.609708, 7.0], [9.123636, 12.377992, 8.795526], [8.112728, 10.609708, 10.591053], [8.138192, 7.073138, 7.0], [9.1491, 8.841423, 8.795526], [8.138192, 7.073138, 10.591053], [8.163656, 3.536569, 7.0], [9.174564, 5.304854, 8.795526], [8.163656, 3.536569, 10.591053], [8.18912, 0.0, 7.0], [9.200028, 1.768285, 8.795526], [8.18912, 0.0, 10.591053], [5.003613, 15.914562, 7.0], [6.014521, 17.682846, 8.795526], [5.003613, 15.914562, 10.591053], [5.029077, 12.377992, 7.0], [6.039985, 14.146277, 8.795526], [5.029077, 12.377992, 10.591053], [5.05454, 8.841423, 7.0], [6.065448, 10.609708, 8.795526], [5.05454, 8.841423, 10.591053], [5.080004, 5.304854, 7.0], [6.090912, 7.073138, 8.795526], [5.080004, 5.304854, 10.591053], [5.105468, 1.768285, 7.0], [6.116376, 3.536569, 8.795526], [5.105468, 1.768285, 10.591053], [8.061801, 17.682846, 7.0], [6.14184, 0.0, 8.795526], [8.061801, 17.682846, 10.591053], [14.229104, 14.146277, 7.0], [2.956333, 15.914562, 8.795526], [14.229104, 14.146277, 10.591053], [1.970888, 10.609708, 7.0], [2.981797, 12.377992, 8.795526], [1.970888, 10.609708, 10.591053], [1.996352, 7.073138, 7.0], [3.00726, 8.841423, 8.795526], [1.996352, 7.073138, 10.591053], [2.021816, 3.536569, 7.0], [3.032724, 5.304854, 8.795526], [2.021816, 3.536569, 10.591053], [2.04728, 0.0, 7.0], [3.058188, 1.768285, 8.795526], [2.04728, 0.0, 10.591053], [14.203641, 17.682846, 7.0], [0.0, 0.0, 8.795526], [14.203641, 17.682846, 10.591053], [5.579072, 14.758348, 14.729903], [9.234543, 13.542653, 14.729903], [10.93481, 14.987555, 15.376753], [7.534274, 12.09775, 14.083053], [7.757073, 15.209703, 15.376753], [10.712012, 11.875602, 14.083053], [10.55181, 17.189739, 14.729903], [14.207281, 15.974044, 14.729903], [3.623869, 17.418946, 15.376753], [12.507013, 14.529142, 14.083053], [12.729811, 17.641094, 15.376753], [3.401071, 14.306993, 14.083053], [2.944536, 7.464174, 14.729903], [6.600007, 6.248479, 14.729903], [8.300274, 7.69338, 15.376753], [4.899738, 4.803576, 14.083053], [5.122537, 7.915529, 15.376753], [8.077476, 4.581428, 14.083053], [7.917274, 9.895565, 14.729903], [11.572745, 8.67987, 14.729903], [13.273013, 10.124772, 15.376753], [9.872477, 7.234968, 14.083053], [10.095275, 10.34692, 15.376753], [13.050214, 7.012819, 14.083053], [12.890013, 12.326957, 14.729903], [4.261804, 11.111261, 14.729903], [5.962072, 12.556163, 15.376753], [2.561536, 9.666359, 14.083053], [2.784334, 12.778312, 15.376753], [5.739273, 9.444211, 14.083053], [0.31, 0.17, 14.729903], [6.89634, 18.405435, 14.729903], [5.665739, 0.399206, 15.376753], [5.196072, 16.960533, 14.083053], [2.488001, 0.621355, 15.376753], [8.373809, 16.738385, 14.083053], [5.282739, 2.601391, 14.729903], [8.93821, 1.385696, 14.729903], [10.638477, 2.830598, 15.376753], [10.16881, 19.391924, 14.083053], [7.46074, 3.052746, 15.376753], [13.346548, 19.169776, 14.083053], [10.255477, 5.032783, 14.729903], [1.627268, 3.817087, 14.729903], [3.327536, 5.261989, 15.376753], [12.21068, 2.372185, 14.083053], [12.433478, 5.484137, 15.376753], [3.104737, 2.150037, 14.083053]]}, "relaxed": {"symbols": ["Te", "Mo", "Te", "Te", "Mo", "Te", "Te", "Mo", "Te", "Te", "Mo", "Te", "Te", "Mo", "Te", "Te", "Mo", "Te", "Te", "Mo", "Te", "Te", "Mo", "Te", "Te", "Mo", "Te", "Te", "Mo", "Te", "Te", "Mo", "Te", "Te", "Mo", "Te", "Te", "Mo", "Te", "Te", "Mo", "Te", "Te", "Mo", "Te", "Te", "Mo", "Te", "Te", "Mo", "Te", "Te", "Mo", "Te", "Te", "Mo", "Te", "Te", "Mo", "Te", "Te", "Mo", "Te", "Te", "Mo", "Te", "Pd", "Pd", "S", "S", "S", "S", "Pd", "Pd", "S", "S", "S", "S", "Pd", "Pd", "S", "S", "S", "S", "Pd", "Pd", "S", "S", "S", "S", "Pd", "Pd", "S", "S", "S", "S", "Pd", "Pd", "S", "S", "S", "S", "Pd", "Pd", "S", "S", "S", "S", "Pd", "Pd", "S", "S", "S", "S"], "cell": [[12.28368, 0.0, 0.0], [2.930869, 19.451131, 0.0], [0.0, 0.0, 22.381944]], "positions": [[11.140785, 15.916898, 7.005503], [12.160912, 17.680355, 8.802971], [11.142376, 15.918772, 10.610947], [11.16713, 12.379114, 7.005643], [12.180788, 14.157704, 8.796514], [11.177527, 12.391309, 10.586452], [11.195202, 8.836926, 7.011225], [12.205767, 10.613554, 8.799463], [11.20054, 8.845308, 10.611812], [11.222026, 5.304018, 7.015723], [12.23373, 7.074783, 8.813416], [11.220982, 5.301452, 10.619052], [11.253269, 1.766683, 7.005702], [12.257545, 3.538254, 8.811482], [11.233425, 1.758492, 10.593074], [8.087927, 14.145909, 7.010382], [9.098878, 15.917895, 8.808881], [8.087644, 14.14917, 10.613593], [8.112457, 10.60731, 7.014919], [9.122595, 12.38326, 8.808756], [8.117763, 10.602233, 10.607768], [8.144243, 7.071178, 7.006803], [9.151962, 8.838496, 8.810911], [8.124983, 7.069595, 10.60848], [8.163977, 3.54002, 7.002766], [9.175332, 5.306864, 8.811153], [8.164964, 3.517067, 10.588319], [8.188186, -0.00715, 7.001537], [9.201824, 1.765606, 8.786814], [8.199794, -0.001836, 10.588366], [5.005198, 15.912138, 7.009145], [6.012243, 17.687923, 8.808073], [5.003606, 15.901294, 10.591654], [5.031941, 12.375218, 7.008196], [6.044083, 14.141442, 8.805775], [5.026172, 12.374426, 10.615592], [5.053545, 8.84665, 7.002452], [6.064717, 10.612842, 8.810551], [5.040398, 8.831482, 10.58582], [5.079175, 5.30163, 7.0], [6.094524, 7.077732, 8.788861], [5.088728, 5.310888, 10.576876], [5.100719, 1.765931, 7.00786], [6.117037, 3.533823, 8.797125], [5.111076, 1.768724, 10.612163], [8.060161, 17.681766, 7.011422], [6.144967, 0.007488, 8.802182], [8.062171, 17.695226, 10.596414], [14.229002, 14.145833, 7.002954], [2.955566, 15.913203, 8.800735], [14.219646, 14.143966, 10.595172], [1.967683, 10.613035, 7.002658], [2.984921, 12.383242, 8.80076], [1.963857, 10.620458, 10.591602], [1.990721, 7.070684, 7.006422], [3.001728, 8.847112, 8.794221], [2.006361, 7.076439, 10.596717], [2.019477, 3.531907, 7.012926], [3.033549, 5.307405, 8.799327], [2.023024, 3.541192, 10.608691], [2.04746, 0.000354, 7.012719], [3.059813, 1.768909, 8.814698], [2.043879, -0.001422, 10.618504], [14.205273, 17.680789, 7.007322], [0.002305, -0.002378, 8.807379], [14.208925, 17.670277, 10.607497], [5.584728, 14.761857, 14.705097], [9.234846, 13.542932, 14.69663], [10.934525, 14.986205, 15.352057], [7.531019, 12.100916, 14.064366], [7.758706, 15.205189, 15.373245], [10.70649, 11.853628, 14.071215], [10.554142, 17.187181, 14.689348], [14.208769, 15.978864, 14.689559], [3.616382, 17.425511, 15.360169], [12.508598, 14.528722, 14.052654], [12.728133, 17.643454, 15.349629], [3.412112, 14.304541, 14.062706], [2.948814, 7.458173, 14.700846], [6.599481, 6.256538, 14.705454], [8.299359, 7.695685, 15.356515], [4.89592, 4.800412, 14.092812], [5.118698, 7.915593, 15.363587], [8.075491, 4.589743, 14.08149], [7.924318, 9.896016, 14.710966], [11.573592, 8.683819, 14.700426], [13.269927, 10.125155, 15.356432], [9.876173, 7.23725, 14.06668], [10.093974, 10.343519, 15.381944], [13.044566, 7.003051, 14.067698], [12.893898, 12.323417, 14.688234], [4.265149, 11.118104, 14.702628], [5.959546, 12.563733, 15.359209], [2.571986, 9.658655, 14.07918], [2.781762, 12.780281, 15.353081], [5.750169, 9.447819, 14.087917], [0.312862, 0.17222, 14.697854], [6.897522, 18.407635, 14.701641], [5.659935, 0.396944, 15.371432], [5.196622, 16.971377, 14.073132], [2.487086, 0.620383, 15.360449], [8.373202, 16.719426, 14.066344], [5.285081, 2.595861, 14.701949], [8.937288, 1.39065, 14.690852], [10.633316, 2.832307, 15.356494], [10.155756, 19.397269, 14.064075], [7.45809, 3.052222, 15.360045], [13.346667, 19.171603, 14.056791], [10.259007, 5.032317, 14.702453], [1.629372, 3.822587, 14.70558], [3.319043, 5.261792, 15.376726], [12.218759, 2.382027, 14.076121], [12.429153, 5.483963, 15.368861], [3.103898, 2.142087, 14.062885]]}}, "notes_on_the_results": {"warnings": ["One barrier is too near zero for this method to settle the type of alignment."]}, "run_times": ["r²SCAN+rVV10 relaxation of a free sheet in VASP, on 9×9 k-points (3 atoms): 271 s on 16 vCPUs (Intel Xeon).", "r²SCAN and HSE06 bands of a free sheet in VASP, on 18×18 k-points (3 atoms): 262 s on 16 vCPUs (Intel Xeon).", "r²SCAN bands of a free sheet with spin–orbit coupling in VASP, on 36×36 k-points (3 atoms): 440 s on 16 vCPUs (Intel Xeon).", "r²SCAN+rVV10 relaxation of a free sheet in VASP, on 6×6 k-points (6 atoms): 737 s on 16 vCPUs (Intel Xeon).", "r²SCAN and HSE06 bands of a free sheet in VASP, on 10×8 k-points (6 atoms): 448 s on 16 vCPUs (Intel Xeon).", "r²SCAN bands of a free sheet with spin–orbit coupling in VASP, on 20×16 k-points (6 atoms): 824 s on 16 vCPUs (Intel Xeon).", "r²SCAN+rVV10 search for the stack's spacing in VASP, on 2×2 k-points (114 atoms): 2,287 s on 60 vCPUs (AMD EPYC).", "r²SCAN+rVV10 relaxation of the stack in VASP, on 2×2 k-points (114 atoms): 4,445 s on 60 vCPUs (AMD EPYC).", "r²SCAN+rVV10 energy and dipole of the stack in VASP, on 2×2 k-points (114 atoms): 2,358 s on 60 vCPUs (AMD EPYC).", "r²SCAN+rVV10 energy and dipole of the stack's lower sheet in VASP, on 2×2 k-points (66 atoms): 1,060 s on 60 vCPUs (Intel Xeon).", "r²SCAN+rVV10 energy and dipole of the stack's upper sheet in VASP, on 2×2 k-points (48 atoms): 1,187 s on 60 vCPUs (Intel Xeon)."]}